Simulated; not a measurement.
{"formula": "CoSb2O4", "space_group": "P4_2/m", "property": "Mössbauer parameters", "of": {"nucleus": "121Sb"}, "method": {"name": "r²SCAN", "program": "dft", "known_error": "In our tests its isomer shifts missed 16 measured ones by 0.5 mm/s on average, and its quadrupole couplings missed 83 measured ones of various elements, three of them Sb's, by 10% in the median."}, "notes": ["The parameters are for atoms at rest. Velocities are for the γ ray of 37.13 keV. They are calculated without the U, on the structure and in the magnetic order that r²SCAN+U gave. The coupling is eQVzz, for the ground level's tabulated quadrupole moment Q of −543 mb (Stone, IAEA, INDC(NDS)-0833, 2021). A site's number counts its element's sites in the structure's order.", "The hyperfine field rests on the calculated magnetic order, leaves out its orbital and dipolar parts, and isn't given as a value. At Sb in Pd₂MnSb it was 15% too large (Phys. Rev. C 13, OSTI 7362589).", "The isomer shift is against InSb, from the density at the nucleus by a straight line that is fitted to the measured shifts of 16 sites. In our tests that line put InSb itself at +0.47 mm/s, and not at zero. How well it ranks similar crystals hasn't been tested.", "Spin–orbit coupling is left out, which can move the gradients at and beside Sb. In our tests it moved some heavy elements' by next to nothing, and Bi's in Bi₂Se₃ by over half.", "The gradients are those of the magnetic state, whose order, uneven filling of the orbitals or slight distortion can give a site a gradient or an asymmetry that the structure's symmetry forbids.", "The remaining notes are on the crystal's structure and ground state.", "In our tests on oxides, the gap in r²SCAN with a U missed measured ones by 0.5 eV on average, and was about as often too wide as too narrow.", "r²SCAN+U can choose the wrong magnetic order, or give one to a crystal that really has none.", "With a U, an order of the d orbitals can distort a crystal far more than it really does."], "caution": "The crystal's structure or ground state is in some doubt; see the notes after the results.", "structure": {"cell": {"a": 8.542, "c": 5.962}, "sites": [["Co", "4i", 0, 0.5, 0.246], ["Sb", "4j", 0.165, 0.1722, 0], ["Sb", "4j", 0.3348, 0.6784, 0], ["O", "4j", 0.1384, 0.3985, 0], ["O", "4j", 0.3616, 0.904, 0], ["O", "8k", 0.1771, 0.6799, 0.2483]], "relaxed_in": "r²SCAN+U (U = 2.3 eV on Co)", "starting_structure": "a calculated one from the Materials Project"}, "values": {"sites": {"Sb1": {"isomer_shift_mm_per_s": -2.7, "quadrupole_coupling_mm_per_s": 16.65, "Vzz_1e21_V_per_m2": -38.0, "asymmetry": 0.09, "Vzz_axis": "at right angles to c", "contact_hyperfine_field_T": null}, "Sb2": {"isomer_shift_mm_per_s": -2.62, "quadrupole_coupling_mm_per_s": 16.5, "Vzz_1e21_V_per_m2": -37.6, "asymmetry": 0.13, "Vzz_axis": "at right angles to c", "contact_hyperfine_field_T": null}}, "mean_isomer_shift_mm_per_s": -2.66}, "ground_state": {"method": "r²SCAN+U", "program": "dft", "energy_above_hull_meV_per_atom": 0, "magnetic_order": "antiferromagnetic"}, "notes_on_the_results": {"notes": ["At Sb1 the calculation gives a contact hyperfine field of size 0.1 T.", "At Sb2 the calculation gives a contact hyperfine field of size 0.2 T.", "By Löwdin's projections, Sb1's valence shell holds 1.68 s and 1.96 p electrons, of which the p orbital along the axis of Vzz holds 0.88 electrons, and the two across it 0.54 each on average; Sb2's valence shell holds 1.68 s and 1.96 p electrons, of which the p orbital along the axis of Vzz holds 0.89 electrons, and the two across it 0.54 each on average. These counts move charge from anions to cations, so they compare only between sites with like neighbours, and to about 0.03 electron. In our tests such counts followed large changes of a gradient, but not always those of about 10%. In a few test crystals an s electron was worth about −19 mm/s of shift, and a p electron +1.", "The remaining notes are on the crystal's structure and ground state.", "The crystal's structure is within 0.1 Å of space group P4_2/mbc.", "The crystal's relaxation began in space group P4_2/mbc with 28 atoms in the primitive cell, and didn't keep that symmetry.", "The electrons with a U may settle in several states, and this is the lowest that a search found in this cell."]}, "run_times": {"this_property": ["r²SCAN single point, 3 runs (28 atoms, spin-polarised): from 25 s (24 k-points) to 66 s (90 k-points) on 16 vCPUs (AMD EPYC), summing to 2.4 min.", "r²SCAN single point with electric field gradients (28 atoms, 90 k-points, spin-polarised): 34 s on 16 vCPUs (AMD EPYC).", "Together these used 48 vCPU-minutes."]}}